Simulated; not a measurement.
{"formula": "ScMoO4Cl", "space_group": "C2/m", "property": "band gap", "method": {"name": "HSE06, without phonons or spin–orbit coupling, but for the values that name the coupling", "program": "dft"}, "notes": ["HSE06's band edges were sought on its k-mesh, at points where the ground state's bands lie at or near their edges, and where its own levels pointed to a narrower gap. So a place that symmetry doesn't fix is usually taken from those bands, and is only rough.", "Coordinates of k are in the reciprocal axes of the conventional cell."], "values": {"band_gap_eV": 4.51, "gap_type": "indirect", "valence_top_at": "near k = (0.5, 0, −0.5)", "conduction_bottom_at": "Γ", "least_direct_gap_eV": 4.57, "least_direct_gap_at": "near k = (0.01, 0, −0.11)", "band_gap_with_spin_orbit_eV": 4.51}, "structure": {"cell": {"a": 9.37, "b": 6.986, "c": 9.348, "beta": 120.01}, "sites": [["Sc", "4i", 0.1805, 0, 0.2179], ["Mo", "4i", 0.3696, 0, 0.6764], ["O", "4i", 0.2276, 0, 0.462], ["O", "4i", 0.4286, 0, 0.2938], ["O", "8j", 0.1627, 0.2949, 0.2343], ["Cl", "4i", 0.1314, 0, 0.9268]], "relaxed_in": "r²SCAN", "starting_structure": "a calculated one from the Alexandria database"}, "ground_state": {"method": "r²SCAN", "program": "dft", "energy_above_hull_meV_per_atom": 0, "band_gap_eV": 3.54, "magnetic_order": "none"}, "notes_on_the_results": {"notes": ["Spin–orbit coupling doesn't change the gap in r²SCAN on this structure, and so is taken not to change HSE06's."], "on_the_method": {"known_error": "In our tests on 35 oxides of early transition metals to which it gave over 4 eV, HSE06's gap was always wider than the measured one, mostly an edge of absorption, by 1.0 eV on average."}}, "run_times": {"this_property": ["HSE06 single point with band energies (14 atoms, 24 k-points, bands at 7 k-points): 10 s on 16 vCPUs (AMD EPYC).", "r²SCAN+SOC single point with band energies (14 atoms, 45 k-points, with a search for the band edges over many further k-points): 15 s on 16 vCPUs (AMD EPYC).", "Together these used 6.7 vCPU-minutes.", "Of these, the runs added for a study of the band edges with spin–orbit coupling (methods run: r²SCAN+SOC) used 4.0 vCPU-minutes.", "A calculation may also rest on runs that weren't added for it."]}}